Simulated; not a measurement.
{"formula": "Nb6Si5", "space_group": "Ibam", "property": "optical response and colour of a metal", "method": {"name": "r²SCAN", "program": "dft", "known_error": "In our tests on 21 metals, its reflectance near 633 nm missed the measured one by 4 percentage points in the median, but by 19 to 28 in copper, TiN and AuAl₂, and in an earlier test by 38 in VN."}, "notes": ["The spectrum is that of independent particles, without local fields or spin–orbit coupling. The free electrons' damping isn't calculated, but taken as 0.1 eV. The transitions between bands are smeared by 0.1 eV, and their lifetimes, which would smooth peaks and dips, are left out.", "A reflectance is a flat surface's at normal incidence, and the colour is that of its mirror reflection in daylight. They and ε are means over polarisations. The film is free-standing and has that mean ε, and the sunlight is AM1.5G. The sphere is far smaller than the wavelength, and a value for a range is a mean over photon energy.", "The lowest plasmon is taken as the first energy at which ε₁ rises through zero with an ε₂ under 2, or under 5 if that zero is sharp. The strongest peak of energy loss can lie far higher. Over 8 eV ε₁ often grazes zero, so the plasmon can be many eV wide, and another zero could have counted. Its energy hasn't been tested against measurement."], "values": {"unscreened_plasma_energy_of_free_electrons_eV": 2.55, "least_unscreened_plasma_energy_over_polarisations_eV": 2.0, "polarisation_of_plasmon_and_onset": "along c", "lowest_plasmon_eV": 20.84, "interband_onset_eV": null, "reflectance_percent": {"450 nm": 51, "550 nm": 50, "633 nm": 50, "650 nm": 50}, "permittivity_at_633_nm": {"ε1": 4.6, "ε2": 19}, "interband_ε2": {"0.5 eV": 83, "0.75 eV": 51, "1 eV": 39, "1.25 eV": 34, "1.5 eV": 26, "2 eV": 19, "3 eV": 18, "5 eV": 11}, "colour_CIELAB": {"L*": 76, "a*": -1, "b*": -1, "C*": 1}, "sunlight_absorbed_by_an_opaque_piece_percent": 43, "daylight_through_a_10_nm_film_percent": 22, "width_of_hyperbolic_range_eV": 0.0, "absorption_of_a_small_sphere_in_water_um2_per_um3": {"400 to 700 nm": 12, "700 to 1350 nm": 5.0}, "mean_interband_ε2_from_800_to_2500_nm": 43}, "structure": {"cell": {"a": 7.928, "b": 16.785, "c": 5.195}, "sites": [["Nb", "8g", 0, 0.3098, 0.25], ["Nb", "8j", 0.1174, 0.1433, 0], ["Nb", "8j", 0.2476, 0.4366, 0], ["Si", "4a", 0, 0, 0.25], ["Si", "8j", 0.0854, 0.5626, 0], ["Si", "8j", 0.2025, 0.7863, 0]], "relaxed_in": "r²SCAN", "starting_structure": "a calculated one from the Open Quantum Materials Database"}, "ground_state": {"method": "r²SCAN", "program": "dft", "energy_above_hull_meV_per_atom": 52, "magnetic_order": "none"}, "notes_on_the_results": {"notes": ["The free electrons' plasma energy is 2.55 eV (2.5 along a, 2.0 along b and 3.0 along c). The plasmon is given for light polarised along c, where the crystal conducts best. That polarisation's ε₁ first rises through zero at 1.14 eV, but with an ε₂ of 34 that is too damped to count as a plasmon. The lowest zero that is sharp, or has little loss, is the plasmon at 20.84 eV.", "For light polarised along c, the ε₂ of the transitions between bands is already over 1 at 0.3 eV, the lowest energy that is looked at, so no onset is given. A clear window, in which it stays under 1 just above the plasmon, is looked for only where the plasmon lies under 5 eV.", "At 633 nm, depending on the polarisation, it reflects 50% along a, 48% along b and 51% along c, a contrast of 3 points.", "The absorption of a small sphere of it in water has no strong, clear peak between 0.5 and 5 eV, but rises to 41 μm² per μm³ by 5 eV. The sphere's plasmon needs ε₁ near −3.5 and a small ε₂.", "From 0.87 eV to 1.78 eV, ε₁ is negative for one polarisation and positive for another, and that is the widest of several such stretches. But to count as hyperbolic it has to be larger in size than ε₂ in both, and no such range is 0.05 eV wide. Within that stretch it comes nearest at 1.25 eV, where ε is 2.7 + 33i along a, −2.9 + 34i along b and 2.1 + 35i along c."]}, "run_times": {"this_property": ["r²SCAN single point with independent-particle optics (22 atoms, 200 k-points, 164 empty bands): 38 min on 16 vCPUs (AMD EPYC)."]}}